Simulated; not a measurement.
{"formula": "TiNi5Al2", "space_group": "I4/mmm", "property": "Bader charges", "method": {"name": "r²SCAN, with Bader's analysis of the density", "program": "our DFT code", "known_error": "In our tests on over 100 crystals, our DFT code's and VASP's mean charges of an element differed by 0.01 e in the median, and by about 0.3 e at most, in perchlorates, where our DFT code's match a calculation with all the electrons."}, "notes": ["Sites are numbered by element in the order of the structure's list, and are given only where an element's atoms differ by 0.05 e or more.", "A Bader charge is not an oxidation state: in a salt it's usually smaller, and in an alloy it also counts how the atoms share the space.", "Our own script averages the atoms' charges, and gives any maximum of the density on a bond between two like atoms of a non-metal or metalloid to those atoms.", "Electrons between the atoms, as in an electride, count as an atom's unless the density has a maximum there."], "values": {"mean_charges_e": {"Ti": 1.46, "Ni": -1.04, "Al": 1.87}, "charges_of_unlike_sites_e": {"Ni1": -0.39, "Ni2": -1.2}, "mean_basin_volumes_Å3": {"Ti": 9.1, "Ni": 14.5, "Al": 5.6}}, "structure": {"cell": {"a": 3.721, "c": 13.41}, "sites": [["Ti", "2a", 0, 0, 0], ["Ni", "2b", 0, 0, 0.5], ["Ni", "8g", 0, 0.5, 0.1279], ["Al", "4e", 0, 0, 0.2518]], "relaxed_in": "r²SCAN", "starting_structure": "a calculated one from the Alexandria database"}, "ground_state": {"method": "r²SCAN", "program": "our DFT code", "energy_above_hull_meV_per_atom": 43, "magnetic_order": "none"}, "run_times": {"this_property": ["Our DFT code, r²SCAN single point with Bader charges (8 atoms, 1,125 k-points): 31 s on 4 vCPUs (AMD EPYC)."]}}